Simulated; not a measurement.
{"formula": "KCdTiCl6", "space_group": "C2/c", "property": "band gap", "method": {"name": "HSE06, without phonons or spin–orbit coupling", "program": "dft", "known_error": "In our tests on 44 magnetic insulators of 3d metals, HSE06 missed the measured gap, mostly an edge of absorption, by 0.7 eV on average, and was usually too wide."}, "notes": ["Whether the gap is direct is judged in the zone of the magnetic cell, which is twice as large as the crystal's primitive cell and folds its bands.", "Excitations within a partly filled d shell can absorb light far below this gap.", "The remaining notes are on the crystal's structure and ground state.", "r²SCAN+U+rVV10 can choose the wrong magnetic order, or give one to a crystal that really has none.", "A U can give moments to a compound with one d electron that really has none, as it does the metal SrVO₃, and VO₂, whose ions really pair.", "With a U, an order of the d orbitals can distort a crystal far more than it really does."], "caution": "The crystal's structure or ground state is in some doubt; see the notes after the results.", "values": {"band_gap_eV": 2.84, "gap_type": "direct", "least_direct_gap_eV": 2.84, "sizes_of_the_largest_moments_within_atomic_spheres_μB": {"Ti": 0.83}}, "structure": {"cell": {"a": 6.649, "b": 11.421, "c": 13.093, "beta": 90.42}, "sites": [["K", "4a", 0, 0, 0], ["Cd", "4e", 0, 0.3279, 0.25], ["Ti", "4e", 0, 0.6657, 0.25], ["Cl", "8f", 0.1297, 0.4921, 0.8578], ["Cl", "8f", 0.1693, 0.1917, 0.8584], ["Cl", "8f", 0.204, 0.1804, 0.361]], "relaxed_in": "r²SCAN+U+rVV10 (U = 1.4 eV on Ti)", "starting_structure": "a calculated one from the Alexandria database"}, "ground_state": {"method": "r²SCAN+U+rVV10", "program": "dft", "energy_above_hull_meV_per_atom": 16, "band_gap_eV": 1.85, "magnetic_order": "antiferromagnetic", "kind_of_order_is_decided_in_this_method": false}, "notes_on_the_results": {"notes": ["The remaining notes are on the crystal's structure and ground state.", "The crystal's relaxation began in space group P-31c with 18 atoms in the primitive cell, and didn't keep that symmetry.", "The magnetic order is undecided, since the lowest states are too close to rank with confidence.", "The gap depends on the order: in r²SCAN+U+rVV10 and on the same k-points, another state, with a net moment of 1.0 μB per formula unit, has a gap that is 0.13 eV narrower."]}, "run_times": {"this_property": ["HSE06 single point with band energies (36 atoms, 6 k-points, bands at 9 k-points, spin-polarised): 2.6 min on 32 vCPUs (Intel Xeon)."]}}